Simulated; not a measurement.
{"formula": "NiPt5", "space_group": "P-62m", "property": "magnetic ground state among collinear orders", "method": {"name": "r²SCAN", "program": "dft", "known_error": "On metals of V to Ni other than oxides and halides in our tests, it told rightly whether a magnet has a net moment or is an antiferromagnet in 82 of 96, made strong magnets' net moments 14% too large on average, and gave moments to 13 of 22 that have no magnetic order. Its competing phases and elements may have used any of our builds. Put on one zero, their energies agreed within 0.13 meV per atom in nine of ten, but about one magnetic run in fifty ended in another state."}, "notes": ["The moments are spins alone, and a site's is that within a sphere whose radius is about 0.4 of its atom's shortest bond.", "A label such as Pt1 counts that element's sites, in the structure's order.", "The values with spin–orbit coupling rest on a further run, with no atom moved and the spins started along c. All the others leave it out.", "Moments that are too large can reverse the polarisation's sign, as they do in iron.", "In our tests r²SCAN made most magnetic metals' net moments too large, a few by over half. A weak moment can be several times too large, and even a large one may not be real."], "caution": "Some of these results are doubtful; see the notes after them.", "structure": {"cell": {"a": 4.713, "c": 4.621}, "sites": [["Ni", "1a", 0, 0, 0], ["Pt", "2c", "1/3", "2/3", 0], ["Pt", "3g", 0.3328, 0, 0.5]], "relaxed_in": "r²SCAN", "starting_structure": "a calculated one from the Alexandria database"}, "values": {"magnetic_order": "ferromagnetic", "kind_of_order_is_decided_in_this_method": true, "net_moment_μB_per_formula_unit": 2.9, "magnetisation_T": 0.38, "site_moments_μB": {"Ni": 1.12, "Pt1": 0.48, "Pt2": 0.31}, "spin_polarisation_at_fermi_level_percent": -47, "with_spin_orbit": {"sizes_of_spin_moments_μB": {"Ni": 1.09, "Pt": {"from": 0.24, "to": 0.39}}, "net_spin_moment_μB_per_formula_unit": 2.47}, "without_it_on_the_same_k_points": {"sizes_of_spin_moments_μB": {"Ni": 1.13, "Pt": {"from": 0.31, "to": 0.47}}, "net_spin_moment_μB_per_formula_unit": 2.9}, "list_of_orders": [{"order": "parallel spins", "energy_meV_per_magnetic_atom": 0}, {"order": "spins opposed in none of the Ni–Ni pairs at 4.62 Å and 1/3 at 4.71 Å (0.3 μB on only half of the Pt)", "energy_meV_per_magnetic_atom": 27}, {"order": "spins opposed in none of the Ni–Ni pairs at 4.62 Å and 2/3 at 4.71 Å (0.1 μB on Pt)", "energy_meV_per_magnetic_atom": 50}, {"order": "spins opposed in all of the Ni–Ni pairs at 4.62 Å and 2/3 at 4.71 Å (0.1 μB on Pt)", "energy_meV_per_magnetic_atom": 62}]}, "ground_state": {"method": "r²SCAN", "program": "dft", "energy_above_hull_meV_per_atom": 90}, "notes_on_the_results": {"notes": ["By their coarse meshes of k-points, the list's energies can be several meV off.", "The polarisation is averaged over about 0.1 eV, and is negative since it favours the minority spin.", "Another structure of this formula, one from Alexandria in space group Cmmm, lies 90 meV per atom below the crystal.", "This is the lowest state found from 12 collinear starts. The list's distances and energies, per Ni, are from rougher runs with fewer k-points, on the structure relaxed from parallel spins. With the two compared states relaxed and with the full k-points, the best other state lies 23 meV per Ni higher. The list leaves out further states, from +63 up."]}}